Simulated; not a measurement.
{"formula": "Pb8O5(AsO4)2", "space_group": "C2/m", "property": "relaxed structure and formation energy", "method": {"name": "r²SCAN", "program": "dft", "known_error": "On oxides and halides in our tests, it missed measured formation enthalpies by 0.07 eV per atom and volumes by 1% on average. Its competing phases and elements may have used any of our builds. Put on one zero, their energies agreed within 0.13 meV per atom in nine of ten, but about one magnetic run in fifty ended in another state."}, "notes": ["A learned potential took the relaxation's first steps, and DFT finished it. No distortion of lower symmetry was looked for, except any that an order of spins or orbitals brings, so the crystal may be unstable against one.", "The values with spin–orbit coupling rest on a further run, with no atom moved. All the others leave it out. In our tests on four compounds of Pb, formation energies lay 0.12 eV per atom below measured enthalpies on average without the coupling, and 0.03 below with it.", "The hull is built from a list of measured and predicted phases of these elements, in the same method. Most of those were relaxed by a learned potential and then loosely by DFT, which in a few left the potential's cell as it was.", "Without spin–orbit coupling, which lowers free atoms of Tl, Pb, Bi and Po, the cohesive energy is too high.", "A label such as Pb1 counts that element's sites, in the structure's order.", "The formation energy is relative to fcc Pb, black As (not its usual form) and O₂ molecules.", "Our list of phases has no other structure of this formula, so none was compared.", "The gap in r²SCAN is typically 20 to 30% too narrow, by our tests.", "With spin–orbit coupling a gap in r²SCAN is usually too narrow, so it needn't be nearer the real one than the gap without."], "caution": "Some of these results are doubtful; see the notes after them.", "values": {"formation_energy_eV_per_atom": -1.382, "energy_above_hull_meV_per_atom": 0, "cohesive_energy_eV_per_atom": 4.22, "band_gap_eV": 2.6, "gap_is_direct": false, "least_direct_gap_eV": 2.79, "density_g_per_cm3": 8.04, "volume_Å3_per_atom": 18.09, "magnetic_order": "none", "formation_energy_with_spin_orbit_eV_per_atom": -1.289, "band_gap_with_spin_orbit_eV": 2.46, "least_direct_gap_with_spin_orbit_eV": 2.63, "dimensions_of_bonding": 3, "is_polar": false, "nearest_neighbours_Å": {"As–O": 1.69, "Pb–O": 2.19}, "neighbours": {"Pb1 and Pb5": "5 O (3 at 2.21 to 2.40 and 2 at 2.85 to 2.97 Å) [distorted PbO₃ trigonal pyramid; more O from 3.20 Å]", "Pb2": "5 O (2 at 2.31, 2 at 2.64 and 1 at 2.65 Å, the nearest two 80° apart) [1 more O at 3.17 Å]", "Pb3 and Pb4": "5 O at 2.19 to 2.65 Å", "Pb6": "6 O at 2.22 to 2.89 Å", "As1 and As2": "4 O at 1.69 to 1.70 Å [AsO₄ tetrahedron]", "O1": "1 As at 1.70 Å and 3 Pb (1 at 2.40 and 2 at 2.96 Å)", "O2": "4 Pb (1 at 2.19, 1 at 2.27 and 2 at 2.53 Å)", "O3 and O7": "1 As at 1.69 Å and 3 Pb at 2.59 to 2.89 Å", "O4": "4 Pb (3 at 2.21 to 2.27 and 1 at 2.64 Å)", "O5": "1 As at 1.70 Å and 3 Pb (1 at 2.44, 1 at 2.64 and 1 at 2.97 Å)", "O6": "1 As at 1.70 Å and 2 Pb at 2.32 and 2.78 Å", "O8": "4 Pb at 2.22 to 2.38 Å"}, "shortest_distances_of_other_pairs_Å": {"Pb–Pb": 3.54}, "lowest_mixture_of_other_formulas": [{"formula": "Pb3(AsO4)2", "space_group": "P2_1/c", "share_of_atoms": 0.565, "formation_energy_eV_per_atom": -1.453, "structure_is_from": "the Materials Project"}, {"formula": "PbO", "space_group": "P4/nmm", "share_of_atoms": 0.435, "formation_energy_eV_per_atom": -1.248, "structure_is_from": "the Materials Project"}], "energy_above_that_mixture_meV_per_atom": -19}, "measured": ["Measured at an unlisted temperature: a = 10.797 Å, b = 10.429 Å, c = 14.614 Å and β = 98.08° (Journal of Solid State Chemistry 177, 1321, 2004; COD 1534027). The relaxed volume is 2.2% larger. In the measured cell, the relaxed fractional coordinates put every atom within 0.11 Å of its measured place.", "Measured: volume 17.71 Å³/atom (diffraction)."], "structure": {"cell": {"a": 10.846, "b": 10.513, "c": 14.744, "beta": 98.08}, "sites": [["Pb", "4i", 0.0679, 0, 0.217], ["Pb", "4i", 0.1729, 0, 0.6168], ["Pb", "4i", 0.2386, 0, 0.9831], ["Pb", "4i", 0.4271, 0, 0.8009], ["Pb", "8j", 0.0856, 0.2536, 0.4027], ["Pb", "8j", 0.1905, 0.233, 0.7957], ["As", "4g", 0, 0.2469, 0], ["As", "4i", 0.3432, 0, 0.4048], ["O", "4i", 0.1878, 0, 0.367], ["O", "4i", 0.2286, 0, 0.8337], ["O", "4i", 0.3621, 0, 0.5205], ["O", "8j", 0.0318, 0.1409, 0.7093], ["O", "8j", 0.0747, 0.1532, 0.931], ["O", "8j", 0.0974, 0.3674, 0.6388], ["O", "8j", 0.1046, 0.338, 0.067], ["O", "8j", 0.1869, 0.3586, 0.3052]], "relaxed_in": "r²SCAN", "before_relaxation": {"source": "a measured one from the Crystallography Open Database", "space_group": "C2/m", "cell": {"a": 10.797, "b": 10.429, "c": 14.614, "beta": 98.08}, "sites": [["Pb", "4i", 0.064, 0, 0.2096], ["Pb", "4i", 0.1712, 0, 0.6143], ["Pb", "4i", 0.2439, 0, 0.9839], ["Pb", "4i", 0.4261, 0, 0.7983], ["Pb", "8j", 0.0889, 0.2484, 0.4033], ["Pb", "8j", 0.1891, 0.2383, 0.7942], ["As", "4g", 0, 0.2461, 0], ["As", "4i", 0.3452, 0, 0.4036], ["O", "4i", 0.1875, 0, 0.3646], ["O", "4i", 0.2283, 0, 0.8332], ["O", "4i", 0.3596, 0, 0.5207], ["O", "8j", 0.0286, 0.1422, 0.712], ["O", "8j", 0.0773, 0.1524, 0.9328], ["O", "8j", 0.0928, 0.3666, 0.6398], ["O", "8j", 0.1015, 0.3386, 0.0691], ["O", "8j", 0.1914, 0.359, 0.3082]]}}, "notes_on_the_results": {"notes": ["Through its 5 to 6 O, each Pb shares faces with 0 to 3 Pb, edges with 1 to 6 Pb, and corners with 0 to 5 Pb (Pb–O–Pb 103 to 150°) and 1 to 4 As. Through its 4 O, As1 shares corners with 12 Pb. Through its 4 O, As2 shares corners with 10 Pb.", "The relaxed crystal is itself among the listed phases, one from the Materials Project, and the Materials Project or the COD lists a sample in its space group.", "No moments survive from a start with parallel spins.", "The band gap is indirect, from a point near k = (0, 0.67, 0.5) to Γ. The least direct gap lies at Γ. Here k is in the reciprocal axes of the conventional cell.", "Its band edges weren't searched for again with spin–orbit coupling, so its gap with that may be too wide."]}, "run_times": {"relaxation_and_ground_state": ["The learned potential PET-MAD, first guess at the structure, which DFT may not use (46 atoms): 13 s on 4 vCPUs (Intel Xeon).", "r²SCAN single point (46 atoms, 16 k-points, spin-polarised): 15 s on 16 vCPUs (AMD EPYC).", "r²SCAN single point (46 atoms, 9 k-points): 16 s on 4 vCPUs (AMD EPYC).", "r²SCAN relaxation, 2 runs (46 atoms): 21 s (16 k-points, 7 steps) and 26 s (48 k-points, 2 steps) on 16 vCPUs (AMD EPYC).", "r²SCAN single point with band energies, 2 runs (46 atoms, 16 k-points): 14 s (bands at 14 k-points) and 42 s (bands at 52 k-points) on 16 vCPUs (AMD EPYC).", "r²SCAN+SOC single point with band energies (46 atoms, 9 k-points, bands at 11 k-points): 45 s on 16 vCPUs (AMD EPYC).", "Together these used 45 vCPU-minutes."]}}